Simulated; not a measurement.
{"material": "RhTe₂ on AlGaN₂(0001)", "family": "contacts to nitride semiconductors", "design": {"semiconductor": "AlGaN2", "face": "(0001)", "contact": "RhTe2"}, "name": "RhTe₂ on AlGaN₂(0001)", "semiconductor": "AlGaN2", "semiconductor_face": "(0001)", "contact": "RhTe2", "contact_structure": "relaxed from COD 1538719", "contact_space_group": "P-3m1", "spin": "none, so any magnetic order is left out", "terminating_element": null, "segregated_element": null, "method": "Periodic cells of alternating semiconductor and contact, each with two interfaces and its own orientation of the contact, which takes the strain. The learned potential PET-MAD chose each cell's endings and arrangement. Our DFT code then relaxed all but the semiconductor's middle in r²SCAN (PAW, 480 eV). A barrier joins r²SCAN's Fermi level to the bulk's HSE06 band edges through the electrostatic potential in that middle, with spin–orbit coupling in the valence edge. It is the named face's, and the interface energy is the mean of that face's and the opposite one's. The interface energy is against the bulk semiconductor and the strained contact, whose strain energy is the learned potential's, at the chemical potentials given, which are in the middle of any range that is left free, and against the pure element for any added atoms. That with no reservoir has each cell at the potentials that favour it least, of those that the two crystals allow with the difference between the two mixed elements held as given. A relaxation has settled once its forces are under 0.12 eV/Å and the next step promises under 0.03 eV, or once they are under 0.35 eV/Å and two steps have gained under 0.03 eV.", "check_against_measurements": {"summary": "This method failed its comparison with measurements on such contacts. Against published electron barriers of 13 contacts on GaN and AlN, it was 1.16 eV off (root mean square), though studies of n-type and p-type layers differ by more than that among themselves. Within one study, the difference between two contacts was 1.00 eV off, which is worse than the 0.42 eV of predicting none. AlGaN₂, BN, most compounds and interface energies are unchecked. That comparison came before the search was made to favour stoichiometric faces, and a rerun of most of its cases was still worse than predicting none. The calculated gaps of GaN and AlN are 3.15 and 5.61 eV, against a measured 3.43 (Liu et al., MRS Proceedings) and 6.02 (Physical Review B 82, 075208, 2010). So these values are this method's, and aren't known to be a real contact's.", "properties": {}}, "notes": ["across this face the ordered alloy is a stack of pure planes, and each face is tried with only three of its four endings, so which parent compound's layer the contact meets, and a surplus of up to a plane, needn't be a preference", "on this polar face the barrier is rough, as the potential's slope in the semiconductor's middle is followed in a straight line to the face", "every interface is clean and at 0 K; the search lets the outer 3 to 4 Å of each crystal mix, which for a reactive metal can take up most or all of the contact, as that may be only 11 Å thick", "the search is short and can miss the lowest arrangement, and the barriers have no image lowering or band bending", "the k-mesh is shifted to leave out the zone's centre, so states at a band's very edge aren't sampled; a negative barrier means that the Fermi level lies in the band, and its size is rough", "VASP supplied the band edges' small steps from the k-mesh to the true extrema, and the spin–orbit shift", "the two mixed elements' chemical potentials differ as the energies of formation of AlN and GaN do, or as nearly as the contact allows", "in choosing the cells, any more or less N than a stoichiometric face has was priced at whichever end of the semiconductor's range of chemical potentials favours it least", "AlGaN₂ is an ordered crystal, which stands for the alloy with equal parts", "the search could add or remove outer atoms, so the element that meets the contact needn't be the one that usually ends this face"], "electron_barrier_eV": 1.38, "hole_barrier_eV": 2.8, "hse06_band_gap_eV": 4.18, "interface_energy_J_per_m2": 1.46, "interface_energy_with_no_reservoir_J_per_m2": 1.5, "values_are": "means over the cells", "cells_without_a_result": 0, "barrier_standard_error_eV": 0.19, "barrier_standard_error_is": "from the 0.27 eV by which such a contact's cells usually scatter", "chemical_potentials_against_the_elements_eV": {"Al": -2.6, "Ga": -0.65, "N": -0.65, "Rh": -0.65, "Te": -0.33}, "cells": [{"contact_face": "(0001)", "contact_strains_percent": [5.7, 5.7], "area_angstrom2": 60.0, "formula": "Al28Ga35N63Rh13Te24", "electron_barrier_eV": 1.56, "hole_barrier_eV": 2.63, "interface_energy_J_per_m2": 1.34, "rough_electron_barrier_at_the_opposite_face_eV": 1.81, "k_mesh": [4, 4, 1], "largest_force_eV_per_angstrom": 0.106, "relaxation_settled": true, "thickest_mixed_layer_angstrom": 0.0, "contact_atoms": 37, "contact_atoms_over_3.6_angstrom_from_the_semiconductors": 24, "structure_from_the_learned_potential": {"lattice_angstrom": [[-1.573, 8.172, 0.0], [-6.291, -5.448, 0.0], [-2.706, 1.323, 38.947]], "species": ["Rh", "Te", "Te", "Rh", "Te", "Te", "Rh", "N", "N", "N", "N", "N", "N", "N", "Ga", "Ga", "Ga", "Ga", "Ga", "Ga", "Ga", "N", "N", "N", "N", "N", "N", "N", "Al", "Al", "Al", "Al", "Al", "Al", "Al", "N", "N", "N", "N", "N", "N", "N", "Ga", "Ga", "Ga", "Ga", "Ga", "Ga", "Ga", "N", "N", "N", "N", "N", "N", "N", "Al", "Al", "Al", "Al", "Al", "Al", "Al", "N", "N", "N", "N", "N", "N", "N", "Ga", "Ga", "Ga", "Ga", "Ga", "Ga", "Ga", "N", "N", "N", "N", "N", "N", "N", "Al", "Al", "Al", "Al", "Al", "Al", "Al", "N", "N", "N", "N", "N", "N", "N", "Ga", "Ga", "Ga", "Ga", "Ga", "Ga", "Ga", "N", "N", "N", "N", "N", "N", "N", "Al", "Al", "Al", "Al", "Al", "Al", "Al", "N", "N", "N", "N", "N", "N", "N", "Ga", "Ga", "Ga", "Ga", "Ga", "Ga", "Ga", "Te", "Te", "Te", "Te", "Rh", "Rh", "Te", "Te", "Te", "Te", "Rh", "Rh", "Rh", "Rh", "Te", "Te", "Te", "Te", "Te", "Te", "Te", "Te", "Rh", "Rh", "Rh", "Rh", "Te", "Te", "Te", "Te"], "cartesian_positions_angstrom": [[-1.747, 7.746, -12.641], [-2.593, 0.429, -12.635], [-5.358, 2.448, -12.633], [-1.453, 2.835, -12.622], [-5.174, -2.389, -12.606], [-2.584, 5.266, -12.587], [-6.218, -0.014, -12.618], [-4.797, 2.698, -10.547], [-3.091, 0.044, -10.541], [-1.575, 8.142, -10.51], [-4.749, -2.686, -10.527], [-3.101, 5.41, -10.504], [-1.567, 2.738, -10.482], [-6.289, 0.002, -10.473], [-4.734, 4.533, -9.932], [-6.328, -3.677, -9.875], [-3.145, 1.866, -9.873], [-4.705, -0.847, -9.877], [-1.546, -0.912, -9.85], [-6.35, 1.786, -9.801], [-1.509, 4.504, -9.789], [-4.72, 4.538, -7.965], [-3.157, 1.823, -7.917], [-6.289, -3.64, -7.909], [-4.704, -0.902, -7.921], [-1.579, -0.916, -7.902], [-6.294, 1.813, -7.866], [-1.568, 4.54, -7.86], [-4.717, -2.725, -7.338], [-3.145, 0.005, -7.316], [-1.571, 2.716, -7.31], [-4.722, 2.73, -7.318], [-3.152, 5.443, -7.316], [-0.005, -0.0, -7.302], [-6.28, -0.003, -7.293], [-4.717, -2.724, -5.449], [-6.287, -0.002, -5.418], [-3.147, 0.004, -5.434], [-4.718, 2.731, -5.436], [-0.004, -0.001, -5.423], [-1.574, 2.719, -5.429], [-3.153, 5.447, -5.434], [-6.289, -3.63, -4.756], [-1.576, 4.539, -4.757], [-4.714, -0.911, -4.754], [-6.29, 1.818, -4.755], [-1.576, -0.908, -4.754], [-3.148, 1.818, -4.754], [-4.722, 4.542, -4.754], [-6.291, -3.632, -2.798], [-1.573, 4.54, -2.798], [-4.718, -0.908, -2.798], [-6.291, 1.816, -2.798], [-1.573, -0.908, -2.798], [-3.145, 1.816, -2.798], [-4.718, 4.54, -2.798], [-4.718, -2.724, -2.226], [-6.291, 0.0, -2.226], [-3.145, 0.0, -2.226], [-4.718, 2.724, -2.226], [0.0, 0.0, -2.226], [-1.573, 2.724, -2.226], [-3.145, 5.448, -2.226], [-4.718, -2.724, -0.334], [-6.291, 0.0, -0.334], [-3.145, 0.0, -0.334], [-4.718, 2.724, -0.334], [0.0, 0.0, -0.334], [-1.573, 2.724, -0.334], [-3.145, 5.448, -0.334], [-6.291, -3.632, 0.334], [-1.573, 4.54, 0.334], [-4.718, -0.908, 0.334], [-6.291, 1.816, 0.334], [-1.573, -0.908, 0.334], [-3.145, 1.816, 0.334], [-4.718, 4.54, 0.334], [-6.291, -3.632, 2.3], [-1.573, 4.54, 2.3], [-4.718, -0.908, 2.3], [-6.291, 1.816, 2.3], [-1.573, -0.908, 2.3], [-3.145, 1.816, 2.3], [-4.718, 4.54, 2.3], [-4.718, -2.724, 2.872], [-6.291, 0.0, 2.872], [-3.145, 0.0, 2.872], [-4.718, 2.724, 2.872], [0.0, 0.0, 2.872], [-1.573, 2.724, 2.872], [-3.145, 5.448, 2.872], [-4.721, -2.721, 4.771], [-6.289, 0.0, 4.783], [-3.148, 0.001, 4.764], [-4.721, 2.726, 4.78], [0.001, 0.002, 4.779], [-1.571, 2.723, 4.768], [-3.15, 5.446, 4.77], [-6.289, -3.626, 5.427], [-1.579, 4.537, 5.417], [-4.709, -0.91, 5.428], [-6.292, 1.817, 5.425], [-1.579, -0.907, 5.414], [-3.141, 1.813, 5.416], [-4.725, 4.546, 5.426], [-1.584, -0.906, 7.375], [-3.134, 1.814, 7.379], [-1.58, 4.536, 7.389], [-4.7, -0.912, 7.409], [-4.732, 4.549, 7.406], [-6.289, -3.627, 7.408], [-6.29, 1.815, 7.441], [-6.286, -0.036, 7.911], [-0.04, 0.005, 7.928], [-4.678, 2.734, 7.924], [-3.152, 5.462, 7.945], [-1.578, 2.72, 7.962], [-4.728, -2.717, 7.99], [-3.129, 0.014, 7.987], [-6.279, -0.024, 9.839], [-3.167, 5.444, 9.831], [-0.045, -0.033, 9.85], [-4.689, 2.722, 9.844], [-1.569, 2.728, 9.858], [-3.098, 0.048, 9.882], [-4.76, -2.693, 9.942], [-6.29, 1.817, 10.101], [-1.592, 4.541, 10.473], [-4.733, 4.544, 10.493], [-6.338, -3.671, 10.545], [-4.673, -0.839, 10.545], [-1.612, -0.961, 10.688], [-3.119, 1.858, 10.7], [-1.634, 4.738, 13.064], [-0.768, 0.964, 13.069], [-4.807, 4.348, 13.082], [-4.159, -0.022, 13.115], [-1.909, -1.462, 13.172], [-2.975, 2.398, 13.19], [-5.994, -0.231, 16.009], [-2.888, 2.482, 15.94], [-5.244, -4.305, 16.019], [-2.054, -1.571, 15.93], [-2.088, 4.758, 17.159], [-5.233, 2.034, 17.168], [-1.304, 0.685, 17.187], [-4.435, -2.038, 17.164], [-7.6, 1.576, 18.408], [-4.45, 4.312, 18.404], [-6.807, -2.486, 18.414], [-3.662, 0.222, 18.423], [-5.946, -0.208, 21.216], [-2.931, 2.491, 21.12], [-5.112, -4.278, 21.195], [-2.052, -1.59, 21.111], [-2.084, 4.73, 22.361], [-5.214, 2.056, 22.534], [-1.25, 0.718, 22.299], [-4.334, -2.007, 22.488], [-7.845, 1.529, 23.69], [-4.362, 4.288, 23.705], [-6.736, -2.486, 23.47], [-3.456, 0.383, 23.682]]}, "structure_relaxed_in_r2scan": {"lattice_angstrom": [[-1.573, 8.172, 0.0], [-6.291, -5.448, 0.0], [-2.724, 1.322, 38.979]], "species": ["Rh", "Te", "Te", "Rh", "Te", "Te", "Rh", "N", "N", "N", "N", "N", "N", "N", "Ga", "Ga", "Ga", "Ga", "Ga", "Ga", "Ga", "N", "N", "N", "N", "N", "N", "N", "Al", "Al", "Al", "Al", "Al", "Al", "Al", "N", "N", "N", "N", "N", "N", "N", "Ga", "Ga", "Ga", "Ga", "Ga", "Ga", "Ga", "N", "N", "N", "N", "N", "N", "N", "Al", "Al", "Al", "Al", "Al", "Al", "Al", "N", "N", "N", "N", "N", "N", "N", "Ga", "Ga", "Ga", "Ga", "Ga", "Ga", "Ga", "N", "N", "N", "N", "N", "N", "N", "Al", "Al", "Al", "Al", "Al", "Al", "Al", "N", "N", "N", "N", "N", "N", "N", "Ga", "Ga", "Ga", "Ga", "Ga", "Ga", "Ga", "N", "N", "N", "N", "N", "N", "N", "Al", "Al", "Al", "Al", "Al", "Al", "Al", "N", "N", "N", "N", "N", "N", "N", "Ga", "Ga", "Ga", "Ga", "Ga", "Ga", "Ga", "Te", "Te", "Te", "Te", "Rh", "Rh", "Te", "Te", "Te", "Te", "Rh", "Rh", "Rh", "Rh", "Te", "Te", "Te", "Te", "Te", "Te", "Te", "Te", "Rh", "Rh", "Rh", "Rh", "Te", "Te", "Te", "Te"], "cartesian_positions_angstrom": [[-1.746, 7.742, -12.623], [-2.578, 0.457, -12.661], [-5.333, 2.39, -12.64], [-1.454, 2.847, -12.597], [-5.176, -2.368, -12.625], [-2.627, 5.278, -12.587], [-6.246, -0.011, -12.592], [-4.797, 2.691, -10.53], [-3.083, 0.048, -10.543], [-1.573, 8.143, -10.472], [-4.75, -2.682, -10.518], [-3.099, 5.406, -10.481], [-1.573, 2.735, -10.44], [-6.29, 0.001, -10.424], [-4.74, 4.532, -9.949], [-6.323, -3.669, -9.881], [-3.15, 1.859, -9.872], [-4.694, -0.847, -9.891], [-1.548, -0.912, -9.857], [-6.347, 1.788, -9.793], [-1.515, 4.505, -9.784], [-4.721, 4.538, -7.952], [-3.158, 1.823, -7.893], [-6.288, -3.638, -7.887], [-4.7, -0.902, -7.904], [-1.58, -0.916, -7.884], [-6.293, 1.814, -7.839], [-1.568, 4.541, -7.834], [-4.715, -2.724, -7.345], [-3.145, 0.004, -7.319], [-1.571, 2.716, -7.316], [-4.722, 2.732, -7.32], [-3.154, 5.443, -7.322], [-0.005, 0.0, -7.309], [-6.278, -0.004, -7.302], [-4.714, -2.725, -5.437], [-6.284, -0.004, -5.408], [-3.145, 0.004, -5.421], [-4.716, 2.732, -5.422], [-0.004, -0.002, -5.413], [-1.573, 2.719, -5.417], [-3.152, 5.446, -5.423], [-6.288, -3.631, -4.765], [-1.575, 4.538, -4.767], [-4.713, -0.912, -4.762], [-6.289, 1.817, -4.764], [-1.576, -0.909, -4.762], [-3.147, 1.818, -4.761], [-4.721, 4.542, -4.76], [-6.291, -3.632, -2.798], [-1.573, 4.54, -2.798], [-4.718, -0.908, -2.798], [-6.291, 1.816, -2.798], [-1.573, -0.908, -2.798], [-3.145, 1.816, -2.798], [-4.718, 4.54, -2.798], [-4.718, -2.724, -2.226], [-6.291, 0.0, -2.226], [-3.145, 0.0, -2.226], [-4.718, 2.724, -2.226], [0.0, 0.0, -2.226], [-1.573, 2.724, -2.226], [-3.145, 5.448, -2.226], [-4.718, -2.724, -0.334], [-6.291, 0.0, -0.334], [-3.145, 0.0, -0.334], [-4.718, 2.724, -0.334], [0.0, 0.0, -0.334], [-1.573, 2.724, -0.334], [-3.145, 5.448, -0.334], [-6.291, -3.632, 0.334], [-1.573, 4.54, 0.334], [-4.718, -0.908, 0.334], [-6.291, 1.816, 0.334], [-1.573, -0.908, 0.334], [-3.145, 1.816, 0.334], [-4.718, 4.54, 0.334], [-6.291, -3.632, 2.3], [-1.573, 4.54, 2.3], [-4.718, -0.908, 2.3], [-6.291, 1.816, 2.3], [-1.573, -0.908, 2.3], [-3.145, 1.816, 2.3], [-4.718, 4.54, 2.3], [-4.718, -2.724, 2.872], [-6.291, 0.0, 2.872], [-3.145, 0.0, 2.872], [-4.718, 2.724, 2.872], [0.0, 0.0, 2.872], [-1.573, 2.724, 2.872], [-3.145, 5.448, 2.872], [-4.72, -2.723, 4.763], [-6.288, -0.001, 4.772], [-3.148, -0.001, 4.759], [-4.72, 2.725, 4.77], [0.002, 0.0, 4.769], [-1.569, 2.721, 4.761], [-3.15, 5.445, 4.763], [-6.289, -3.629, 5.434], [-1.577, 4.536, 5.422], [-4.71, -0.912, 5.435], [-6.291, 1.815, 5.431], [-1.578, -0.909, 5.42], [-3.141, 1.812, 5.421], [-4.726, 4.544, 5.432], [-1.584, -0.908, 7.368], [-3.137, 1.814, 7.37], [-1.58, 4.535, 7.377], [-4.705, -0.916, 7.399], [-4.735, 4.546, 7.395], [-6.29, -3.632, 7.397], [-6.291, 1.811, 7.413], [-6.288, -0.035, 7.929], [-0.037, -0.001, 7.946], [-4.685, 2.729, 7.94], [-3.154, 5.456, 7.958], [-1.578, 2.719, 7.975], [-4.731, -2.721, 8.01], [-3.132, 0.012, 7.998], [-6.281, -0.026, 9.837], [-3.168, 5.432, 9.824], [-0.041, -0.038, 9.847], [-4.695, 2.72, 9.836], [-1.566, 2.726, 9.849], [-3.106, 0.043, 9.871], [-4.765, -2.699, 9.942], [-6.29, 1.815, 10.152], [-1.594, 4.535, 10.499], [-4.734, 4.54, 10.52], [-6.346, -3.678, 10.573], [-4.672, -0.84, 10.569], [-1.62, -0.969, 10.707], [-3.118, 1.854, 10.715], [-1.668, 4.761, 13.083], [-0.785, 0.965, 13.086], [-4.808, 4.344, 13.1], [-4.161, -0.011, 13.124], [-1.921, -1.452, 13.167], [-2.985, 2.4, 13.188], [-5.975, -0.254, 16.007], [-2.882, 2.472, 15.935], [-5.258, -4.323, 16.031], [-2.055, -1.578, 15.924], [-2.095, 4.738, 17.15], [-5.238, 2.002, 17.162], [-1.305, 0.678, 17.184], [-4.438, -2.049, 17.174], [-7.614, 1.535, 18.433], [-4.464, 4.267, 18.428], [-6.827, -2.504, 18.451], [-3.672, 0.198, 18.461], [-5.938, -0.18, 21.263], [-2.883, 2.543, 21.19], [-5.094, -4.25, 21.235], [-2.018, -1.552, 21.17], [-2.05, 4.773, 22.44], [-5.176, 2.084, 22.585], [-1.223, 0.749, 22.366], [-4.317, -1.984, 22.539], [-7.787, 1.584, 23.765], [-4.345, 4.314, 23.748], [-6.695, -2.451, 23.555], [-3.441, 0.395, 23.72]]}}, {"contact_face": "(0001)", "contact_strains_percent": [5.7, 5.7], "area_angstrom2": 60.0, "formula": "Al28Ga35N63Rh10Te20", "electron_barrier_eV": 1.21, "hole_barrier_eV": 2.98, "interface_energy_J_per_m2": 1.58, "rough_electron_barrier_at_the_opposite_face_eV": 3.02, "k_mesh": [4, 4, 1], "largest_force_eV_per_angstrom": 0.082, "relaxation_settled": true, "thickest_mixed_layer_angstrom": 0.0, "contact_atoms": 30, "contact_atoms_over_3.6_angstrom_from_the_semiconductors": 19, "structure_from_the_learned_potential": {"lattice_angstrom": [[-1.573, 8.172, 0.0], [-6.291, -5.448, 0.0], [1.137, -2.457, 36.225]], "species": ["Te", "Te", "Te", "Te", "Rh", "Rh", "Rh", "Rh", "Te", "Te", "Te", "Te", "N", "N", "N", "N", "N", "N", "Ga", "Ga", "Ga", "Ga", "Ga", "Ga", "N", "Ga", "N", "N", "N", "N", "N", "N", "Al", "N", "Al", "Al", "Al", "Al", "Al", "Al", "N", "N", "N", "N", "N", "N", "N", "Ga", "Ga", "Ga", "Ga", "Ga", "Ga", "Ga", "N", "N", "N", "N", "N", "N", "N", "Al", "Al", "Al", "Al", "Al", "Al", "Al", "N", "N", "N", "N", "N", "N", "N", "Ga", "Ga", "Ga", "Ga", "Ga", "Ga", "Ga", "N", "N", "N", "N", "N", "N", "N", "Al", "Al", "Al", "Al", "Al", "Al", "Al", "N", "N", "N", "N", "N", "N", "N", "Ga", "Ga", "Ga", "Ga", "Ga", "Ga", "Ga", "N", "N", "N", "N", "N", "N", "N", "Al", "Al", "Al", "Al", "Al", "Al", "Al", "N", "N", "N", "N", "N", "N", "N", "Ga", "Ga", "Ga", "Ga", "Ga", "Ga", "Ga", "Te", "Te", "Te", "Te", "Rh", "Rh", "Te", "Te", "Te", "Te", "Rh", "Rh", "Rh", "Rh", "Te", "Te", "Te", "Te"], "cartesian_positions_angstrom": [[-3.161, -1.812, -15.211], [-3.901, 2.275, -15.014], [-6.329, -4.498, -15.012], [-7.107, -0.494, -15.012], [-2.402, 6.823, -13.83], [-5.497, 4.109, -13.831], [-4.727, -0.023, -13.828], [-1.585, 2.726, -13.626], [-6.311, 1.825, -12.64], [-2.51, 0.361, -12.608], [-5.364, -2.337, -12.605], [-3.168, 4.708, -12.609], [-3.178, 5.345, -10.566], [-4.793, -2.647, -10.566], [-3.045, 0.022, -10.565], [-6.312, 0.067, -10.454], [-7.793, 2.701, -10.458], [-4.771, 2.674, -10.455], [-4.736, -0.814, -9.907], [-4.795, 4.479, -9.907], [-1.483, -0.945, -9.911], [-3.154, 1.888, -9.856], [-6.35, -3.677, -9.857], [-1.508, 4.509, -9.856], [-1.574, 2.722, -10.365], [-6.289, 1.813, -9.713], [-4.732, 4.55, -7.928], [-4.703, -0.903, -7.929], [-1.574, -0.924, -7.931], [-1.578, 4.556, -7.872], [-3.157, 1.803, -7.871], [-6.274, -3.638, -7.873], [-1.573, 2.724, -7.35], [-6.291, 1.815, -7.779], [-4.714, 2.728, -7.306], [-6.289, -0.007, -7.306], [-1.579, 8.172, -7.306], [-4.718, -2.718, -7.331], [-3.152, 5.445, -7.332], [-3.14, -0.004, -7.332], [-4.716, -2.721, -5.431], [-6.286, -0.01, -5.41], [-3.145, -0.005, -5.432], [-4.714, 2.734, -5.411], [-0.013, 0.0, -5.411], [-1.574, 2.723, -5.434], [-3.151, 5.45, -5.431], [-6.294, -3.628, -4.768], [-1.576, 4.535, -4.768], [-4.715, -0.91, -4.758], [-6.292, 1.816, -4.768], [-1.577, -0.911, -4.758], [-3.142, 1.816, -4.768], [-4.719, 4.545, -4.758], [-6.291, -3.632, -2.798], [-1.573, 4.54, -2.798], [-4.718, -0.908, -2.798], [-6.291, 1.816, -2.798], [-1.573, -0.908, -2.798], [-3.145, 1.816, -2.798], [-4.718, 4.54, -2.798], [-4.718, -2.724, -2.226], [-6.291, 0.0, -2.226], [-3.145, 0.0, -2.226], [-4.718, 2.724, -2.226], [0.0, 0.0, -2.226], [-1.573, 2.724, -2.226], [-3.145, 5.448, -2.226], [-4.718, -2.724, -0.334], [-6.291, 0.0, -0.334], [-3.145, 0.0, -0.334], [-4.718, 2.724, -0.334], [0.0, 0.0, -0.334], [-1.573, 2.724, -0.334], [-3.145, 5.448, -0.334], [-6.291, -3.632, 0.334], [-1.573, 4.54, 0.334], [-4.718, -0.908, 0.334], [-6.291, 1.816, 0.334], [-1.573, -0.908, 0.334], [-3.145, 1.816, 0.334], [-4.718, 4.54, 0.334], [-6.291, -3.632, 2.3], [-1.573, 4.54, 2.3], [-4.718, -0.908, 2.3], [-6.291, 1.816, 2.3], [-1.573, -0.908, 2.3], [-3.145, 1.816, 2.3], [-4.718, 4.54, 2.3], [-4.718, -2.724, 2.872], [-6.291, 0.0, 2.872], [-3.145, 0.0, 2.872], [-4.718, 2.724, 2.872], [0.0, 0.0, 2.872], [-1.573, 2.724, 2.872], [-3.145, 5.448, 2.872], [-4.716, -2.725, 4.769], [-6.296, -0.002, 4.771], [-3.144, 0.001, 4.784], [-4.717, 2.727, 4.78], [-0.003, 0.001, 4.765], [-1.576, 2.726, 4.781], [-3.148, 5.451, 4.772], [-6.286, -3.635, 5.416], [-1.58, 4.546, 5.426], [-4.724, -0.911, 5.417], [-6.297, 1.817, 5.414], [-1.564, -0.909, 5.428], [-3.147, 1.818, 5.426], [-4.717, 4.546, 5.428], [-6.3, 1.818, 7.376], [-6.279, -3.634, 7.38], [-4.725, -0.914, 7.39], [-1.585, 4.549, 7.406], [-1.555, -0.912, 7.409], [-4.716, 4.545, 7.409], [-3.146, 1.814, 7.442], [-3.141, -0.037, 7.912], [-4.758, 2.73, 7.929], [-1.534, 2.733, 7.922], [-6.296, 0.013, 7.945], [-4.724, -2.728, 7.966], [-3.155, 5.455, 7.989], [-6.274, -5.434, 7.986], [-6.308, -0.006, 9.832], [-1.544, 2.721, 9.84], [-3.136, -0.025, 9.841], [-4.764, 2.692, 9.853], [-4.714, -2.719, 9.864], [-6.241, -5.4, 9.88], [-3.189, 5.48, 9.94], [-3.145, 1.817, 10.101], [-4.736, -0.906, 10.478], [-1.586, 4.543, 10.487], [-4.763, 4.502, 10.547], [-1.527, -0.838, 10.544], [-6.332, 1.762, 10.688], [-6.267, -3.591, 10.702], [-1.66, 4.349, 13.064], [-5.485, 3.684, 13.08], [-4.779, -0.71, 13.08], [-1.016, -0.029, 13.104], [-6.629, 1.261, 13.17], [-6.123, -3.052, 13.192], [-5.983, -2.937, 15.935], [-2.797, -0.196, 16.028], [-6.723, 1.186, 15.929], [-3.619, 3.903, 16.004], [-0.445, 0.258, 17.187], [-3.61, -2.465, 17.164], [-1.23, 4.359, 17.155], [-4.384, 1.638, 17.167], [-2.02, 2.097, 18.406], [-5.163, -0.638, 18.403], [-2.806, 6.146, 18.411], [-5.945, 3.449, 18.422]]}, "structure_relaxed_in_r2scan": {"lattice_angstrom": [[-1.573, 8.172, 0.0], [-6.291, -5.448, 0.0], [1.147, -2.437, 36.28]], "species": ["Te", "Te", "Te", "Te", "Rh", "Rh", "Rh", "Rh", "Te", "Te", "Te", "Te", "N", "N", "N", "N", "N", "N", "Ga", "Ga", "Ga", "Ga", "Ga", "Ga", "N", "Ga", "N", "N", "N", "N", "N", "N", "Al", "N", "Al", "Al", "Al", "Al", "Al", "Al", "N", "N", "N", "N", "N", "N", "N", "Ga", "Ga", "Ga", "Ga", "Ga", "Ga", "Ga", "N", "N", "N", "N", "N", "N", "N", "Al", "Al", "Al", "Al", "Al", "Al", "Al", "N", "N", "N", "N", "N", "N", "N", "Ga", "Ga", "Ga", "Ga", "Ga", "Ga", "Ga", "N", "N", "N", "N", "N", "N", "N", "Al", "Al", "Al", "Al", "Al", "Al", "Al", "N", "N", "N", "N", "N", "N", "N", "Ga", "Ga", "Ga", "Ga", "Ga", "Ga", "Ga", "N", "N", "N", "N", "N", "N", "N", "Al", "Al", "Al", "Al", "Al", "Al", "Al", "N", "N", "N", "N", "N", "N", "N", "Ga", "Ga", "Ga", "Ga", "Ga", "Ga", "Ga", "Te", "Te", "Te", "Te", "Rh", "Rh", "Te", "Te", "Te", "Te", "Rh", "Rh", "Rh", "Rh", "Te", "Te", "Te", "Te"], "cartesian_positions_angstrom": [[-3.122, -1.894, -15.171], [-3.884, 2.216, -15.002], [-6.303, -4.567, -14.993], [-7.109, -0.581, -15.024], [-2.392, 6.733, -13.797], [-5.478, 4.034, -13.776], [-4.712, -0.108, -13.814], [-1.575, 2.664, -13.567], [-6.327, 1.637, -12.612], [-2.504, 0.312, -12.599], [-5.356, -2.412, -12.596], [-3.173, 4.635, -12.58], [-3.18, 5.351, -10.564], [-4.797, -2.633, -10.558], [-3.043, 0.038, -10.561], [-6.315, 0.12, -10.49], [-7.806, 2.717, -10.436], [-4.758, 2.695, -10.423], [-4.732, -0.788, -9.931], [-4.798, 4.497, -9.895], [-1.485, -0.938, -9.905], [-3.143, 1.908, -9.851], [-6.359, -3.66, -9.846], [-1.515, 4.529, -9.861], [-1.568, 2.746, -10.382], [-6.29, 1.862, -9.695], [-4.734, 4.566, -7.917], [-4.712, -0.884, -7.946], [-1.58, -0.917, -7.924], [-1.571, 4.572, -7.876], [-3.152, 1.816, -7.863], [-6.277, -3.625, -7.862], [-1.571, 2.736, -7.345], [-6.292, 1.826, -7.768], [-4.712, 2.741, -7.305], [-6.289, 0.007, -7.3], [-1.584, 8.183, -7.304], [-4.721, -2.703, -7.33], [-3.151, 5.456, -7.327], [-3.143, 0.008, -7.332], [-4.716, -2.711, -5.429], [-6.284, -0.004, -5.407], [-3.146, 0.0, -5.43], [-4.713, 2.741, -5.407], [-0.014, 0.006, -5.406], [-1.573, 2.732, -5.431], [-3.149, 5.454, -5.427], [-6.294, -3.621, -4.772], [-1.575, 4.542, -4.769], [-4.714, -0.904, -4.759], [-6.292, 1.823, -4.773], [-1.578, -0.905, -4.761], [-3.142, 1.822, -4.773], [-4.72, 4.551, -4.762], [-6.291, -3.632, -2.798], [-1.573, 4.54, -2.798], [-4.718, -0.908, -2.798], [-6.291, 1.816, -2.798], [-1.573, -0.908, -2.798], [-3.145, 1.816, -2.798], [-4.718, 4.54, -2.798], [-4.718, -2.724, -2.226], [-6.291, 0.0, -2.226], [-3.145, 0.0, -2.226], [-4.718, 2.724, -2.226], [0.0, 0.0, -2.226], [-1.573, 2.724, -2.226], [-3.145, 5.448, -2.226], [-4.718, -2.724, -0.334], [-6.291, 0.0, -0.334], [-3.145, 0.0, -0.334], [-4.718, 2.724, -0.334], [0.0, 0.0, -0.334], [-1.573, 2.724, -0.334], [-3.145, 5.448, -0.334], [-6.291, -3.632, 0.334], [-1.573, 4.54, 0.334], [-4.718, -0.908, 0.334], [-6.291, 1.816, 0.334], [-1.573, -0.908, 0.334], [-3.145, 1.816, 0.334], [-4.718, 4.54, 0.334], [-6.291, -3.632, 2.3], [-1.573, 4.54, 2.3], [-4.718, -0.908, 2.3], [-6.291, 1.816, 2.3], [-1.573, -0.908, 2.3], [-3.145, 1.816, 2.3], [-4.718, 4.54, 2.3], [-4.718, -2.724, 2.872], [-6.291, 0.0, 2.872], [-3.145, 0.0, 2.872], [-4.718, 2.724, 2.872], [0.0, 0.0, 2.872], [-1.573, 2.724, 2.872], [-3.145, 5.448, 2.872], [-4.713, -2.726, 4.769], [-6.293, -0.003, 4.772], [-3.142, -0.001, 4.782], [-4.715, 2.725, 4.778], [-0.001, -0.001, 4.766], [-1.573, 2.725, 4.78], [-3.146, 5.449, 4.772], [-6.284, -3.636, 5.416], [-1.578, 4.545, 5.427], [-4.721, -0.912, 5.418], [-6.295, 1.815, 5.415], [-1.563, -0.912, 5.429], [-3.145, 1.815, 5.425], [-4.714, 4.544, 5.428], [-6.299, 1.816, 7.374], [-6.278, -3.634, 7.375], [-4.722, -0.914, 7.386], [-1.583, 4.548, 7.402], [-1.555, -0.915, 7.404], [-4.714, 4.542, 7.405], [-3.143, 1.812, 7.426], [-3.138, -0.036, 7.921], [-4.753, 2.725, 7.936], [-1.534, 2.731, 7.929], [-6.294, 0.01, 7.952], [-4.721, -2.73, 7.969], [-3.153, 5.453, 7.999], [-6.274, -5.435, 7.99], [-6.303, -0.011, 9.831], [-1.543, 2.723, 9.834], [-3.128, -0.027, 9.84], [-4.758, 2.688, 9.851], [-4.709, -2.724, 9.856], [-6.245, -5.404, 9.872], [-3.183, 5.475, 9.942], [-3.14, 1.816, 10.128], [-4.729, -0.911, 10.484], [-1.581, 4.539, 10.508], [-4.759, 4.499, 10.55], [-1.519, -0.839, 10.563], [-6.333, 1.761, 10.692], [-6.267, -3.593, 10.706], [-1.629, 4.339, 13.092], [-5.492, 3.675, 13.083], [-4.799, -0.7, 13.086], [-1.003, -0.023, 13.128], [-6.617, 1.264, 13.178], [-6.116, -3.061, 13.192], [-6.011, -2.951, 15.929], [-2.826, -0.197, 16.034], [-6.749, 1.177, 15.934], [-3.676, 3.907, 16.01], [-0.468, 0.248, 17.207], [-3.634, -2.466, 17.183], [-1.25, 4.361, 17.159], [-4.406, 1.647, 17.164], [-2.023, 2.104, 18.432], [-5.196, -0.614, 18.434], [-2.814, 6.139, 18.44], [-5.991, 3.46, 18.465]]}}], "notes_on_the_results": {"notes": ["the search could add or remove atoms at the chemical potentials given, as if from a reservoir, and the interface energy includes what that gained; had the two crystals been their only source, with pure elements left over or the alloy's proportions shifted, the same cells would give 1.50 J/m², or less if those elements reacted in turn"]}, "run_times": ["structure search with the learned potential PET-MAD, 4 runs (156 to 184 atoms): 626 to 733 s each on 16 vCPUs (AMD EPYC).", "r²SCAN relaxation in our DFT code, 2 runs (156 to 163 atoms): 185 to 379 s each on 16 vCPUs (AMD EPYC).", "r²SCAN single point in our DFT code (163 atoms): 592 s on 16 vCPUs (AMD EPYC).", "r²SCAN single point in our DFT code (156 atoms): 201 s on 16 vCPUs (AMD EPYC)."]}